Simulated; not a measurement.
{"subject": "A step of wet etching: the Si–H bond of SiH(CH₃)₂–H, attacked in water by HO₂⁻, as an oxidant, with 3 further water molecules", "context": "The cluster is a free molecule that stands for one site of hydrogen-rich SiC or SiCO, with no lattice to hold it. The etchant is met in the SC-1 clean. Clusters and etchants are crossed systematically, so this needn't be a workable etch, and one step's rate isn't a film's etch rate.", "cluster_smiles": "C[SiH:1](C)[H:2]", "etchant_smiles": "[O-:3][OH:4]", "numbered_atoms": "1 is the centre, 2 leaves it, and 3 or an atom like it attacks, and parts from 4. Protons on N, O, S and halogens are free to move, so the names are of the starting forms.", "total_charge": -1, "method": {"search": "A learned potential (OrbMol-v2), with a correction for the solvent that we fitted to DFT, searched at random for the complexes, intermediates and saddles, with protons passing directly or by way of the other molecules. It kept only paths on which the named etchant breaks the named bond, though a water may bind the centre too, and which leave the cluster's other bonds whole. So an attack by another of the molecules, on another bond or on a capping group may be faster. Most of that search ran on a quicker network that we taught to copy the potential, which then refined the lowest. All structures are closed shells, so no path by way of radicals, or of the solid's own electrons and holes, was searched.", "structures_and_vibrations": "B3LYP-D4 in PySCF, in a C-PCM continuum of water with SMD's radii (but at least 2 Å for metals), then converged the lowest candidates, followed each saddle downhill to both its ends by relaxations in short steps, and gave the vibrations, by differences of its forces. Its basis is def2-SVP on H to F, and def2-TZVP on heavier atoms without the main groups' f functions, with diffuse functions on N, chalcogens and halogens. Every structure, vibration and energy here is from DFT or beyond. ", "energies": "Final energies are single points by PySCF, in the def2-TZVPD basis with density fitting, in SMD's continuum of water at 25 °C, with SMD18's radii for Br and I and at least 2 Å for each metal. Elements past Kr have def2's scalar-relativistic core potentials, and there is no other relativity, no spin–orbit coupling and no counterpoise correction. The second continuum is C-PCM, with 1.2 times the van der Waals radii (1.32 Å for H, and at least 2.4 Å for metals) and no surface tensions. The values in a vacuum are on the same structures. There most ions with two or more negative charges don't bind their last electrons, which only the basis holds in. CCSD(T) is a composite estimate of its basis limit in a vacuum, with ωB97M-V's solvation energy added: Hartree–Fock in quadruple zeta, MP2's correlation extrapolated from triple and quadruple zeta (both by PySCF), and Psi4's DLPNO-CCSD(T) less its local MP2 in triple zeta, with its normal cut-offs, but for a tight one on pairs and looser ones on triples. The bases are jun-cc-pV(n+d)Z for H, B to F and Al to Cl, cc-pwCVnZ for the d block, and aug-cc-pwCVnZ less its highest diffuse shell for the heavier p block, with core potentials from Cu on. The d block's outer cores and the heavier p block's d shells are correlated, and other cores are frozen. On 14 small reactions of ours, the local approximation was 0.014 eV (0.6% of their mean size) from canonical CCSD(T) on average, and at most 0.04 eV (3%), and bound every complex a little too weakly.", "charges_and_bond_orders": "Charges, Wiberg's bond orders (both in intrinsic atomic orbitals) and frontier levels are ωB97M-V's in SMD. Atoms are numbered by their lines in that point's own structure, and angles are in degrees.", "free_energies": "A free energy adds to each method's energy the zero-point and thermal terms of a rigid rotor and harmonic oscillator, with Grimme's free-rotor entropy for soft modes, at 1 mol/L. Each state is the lowest arrangement that was found for it, with no symmetry number or entropy of conformers, so values are for one bond. Changes of conformer and of hydrogen bonds, the moves of protons away from an intermediate's centre or within the reactants' and products' complexes, and a metal's uptake of water are all taken to be fast.", "barriers_and_rates": "The barrier is the largest rise in free energy along the path, from the separate reactants, their complex, or any intermediate that is reached before that rise's top. B3LYP-D4, with estimated thermal terms, judges which minima off the path are so reached. But where such a minimum seemed deep enough to raise the barrier, and its way in lay within about 30 kJ/mol of that top, ωB97M-V at 25 °C settles it for all methods. Every method's barrier is along the path that is lowest by ωB97M-V, which needn't be its own lowest. Rates are Eyring's, with no tunnelling or recrossing. The continuum is that of pure water at 25 °C at every temperature, which is a rough stand-in for a hot or concentrated bath, and its own entropy is counted in the energy. Bringing molecules together costs a gas's entropy here, so a barrier from the separate reactants probably grows too fast with temperature, by roughly 15 kJ/mol in 100 K, and these rates give no reliable activation energy."}, "known_errors": "These calculations missed their check against measurements, in every method. On 31 measured rates of molecules in water, ωB97M-V's barriers are 13 kJ/mol (17%) off on average, which is over a hundredfold in rate. It orders 49 of 53 clearly different pairs of molecules' rates rightly, but its differences are about as far off as the measured ones are large. Against 19 etch rates of Si, Ge and their compounds, each taken as one site's barrier, it's 27 kJ/mol (30%) off, and orders only 16 of 21 clear pairs rightly, so it doesn't predict selectivities. Its 22 activation energies are 30 kJ/mol (51%) too low on average. No molecule tested an oxidation, fluoride's attack on Si, or any bond of Si or Ge but Si–O, and nothing tested HfO₂, ZrO₂, a low-k film or any III–V compound but AlN. For Si–Si and Si–H bonds, ωB97M-V's barriers are 4 kJ/mol (5%) off on average against five etch rates of silicon, in baths with no oxidant. In our oxidations by peroxides, ωB97M-V is on average 14 kJ/mol (about 12% of the barrier) above CCSD(T) at 100 highest saddles whose O–O is over 1.7 Å, by up to 49, but on average level with it at 292 shorter ones. So a barrier with a long O–O is probably too high, and its choice between two mechanisms with unlike O–O lengths is unreliable. The products' complex is the lowest oxidised form that was found, which may lie further steps beyond the last saddle. In our own tests, three new searches in place of the one, with an earlier and less thorough way of following them up, moved 102 barriers by 4 kJ/mol (6%) on average, 13 of them by over 10, and by at most 26. Converging and vibrating the structures again in a triple-zeta basis on every atom moved 21 smaller cases' barriers by 1.2 kJ/mol (1.4%) on average, and by at most 4. The forces leave out the grid's response. Adding it, on a finer grid, moved 34 structures' free energies by 0.3 kJ/mol on average (0.4% of a typical barrier), and by at most 3.", "separate_reactants": {"about": "The zero of every level is the cluster alone at 1 mol/L, and the etchant together with its waters at 1 mol/L, each in the continuum. The etchant's waters are arranged as in a further search, for forms with fewer hydrogen bonds, whose softer vibrations lower the free energy. ", "cluster": {"centre": "Si2", "centre's_charge": 1.04, "centre's_neighbours": [{"atoms": "Si2–H7", "group": "H, which leaves", "length_ang": 1.493, "bond_order": 0.93, "charge": -0.18}, {"atoms": "Si2–C1", "group": "CH₃", "length_ang": 1.872, "bond_order": 0.89, "charge": -0.89, "angle_from_the_leaving_atom": 110}, {"atoms": "Si2–C3", "group": "CH₃", "length_ang": 1.872, "bond_order": 0.89, "charge": -0.89, "angle_from_the_leaving_atom": 110}, {"atoms": "Si2–H8", "group": "H", "length_ang": 1.493, "bond_order": 0.93, "charge": -0.18, "angle_from_the_leaving_atom": 107}], "highest_filled_eV": -10.871, "lowest_empty_eV": 1.347}, "etchant_with_its_waters": {"molecules": "HO₂⁻ + 3 H₂O", "highest_filled_eV": -8.871, "imaginary_modes_counted_as_real_per_cm": ["54i"]}}, "mechanism": "oxidation in one step", "lowest_path_found": [{"point": "the reactants' complex", "molecules": "SiC₂H₈ + HO₂⁻ + 3 H₂O", "free_energy_at_25_C_kJ_per_mol": {"ωB97M-V": 30.7, "PBE0-D3(BJ)": 30.2, "r²SCAN-D4": 30.0, "LC-ωPBE-D3(BJ)": 31.5, "CCSD(T)": 31.7, "ωB97M-V in C-PCM": 38.8}, "energy_without_thermal_terms_by_ωB97M-V_kJ_per_mol": -18.5, "centre": "Si2", "centre's_charge": 1.03, "centre's_neighbours": [{"atoms": "Si2–H4", "group": "H, which leaves", "length_ang": 1.493, "bond_order": 0.93, "charge": -0.18}, {"atoms": "Si2–C1", "group": "CH₃", "length_ang": 1.87, "bond_order": 0.89, "charge": -0.89, "angle_from_the_leaving_atom": 109}, {"atoms": "Si2–C3", "group": "CH₃", "length_ang": 1.871, "bond_order": 0.89, "charge": -0.89, "angle_from_the_leaving_atom": 109}, {"atoms": "Si2–H13", "group": "H", "length_ang": 1.493, "bond_order": 0.92, "charge": -0.18, "angle_from_the_leaving_atom": 106}]}, {"point": "saddle 1", "what": "Between the two ends of its descents, Si2–O5 forms, H4–O5 forms, Si2–H4 breaks, O5–O6 breaks and H23 moves from O9 to O6.", "unstable_mode_per_cm": "602i", "that_mode_mostly_changes": ["H4–O5", "O5–O6"], "free_energy_at_25_C_kJ_per_mol": {"ωB97M-V": 104.0, "PBE0-D3(BJ)": 91.0, "r²SCAN-D4": 61.3, "LC-ωPBE-D3(BJ)": 127.9, "CCSD(T)": 90.6, "ωB97M-V in C-PCM": 96.9}, "energy_without_thermal_terms_by_ωB97M-V_kJ_per_mol": 43.3, "centre": "Si2", "centre's_charge": 1.21, "centre's_neighbours": [{"atoms": "Si2–H4", "group": "H, which leaves", "length_ang": 1.639, "bond_order": 0.5, "charge": -0.24}, {"atoms": "Si2–C1", "group": "CH₃", "length_ang": 1.894, "bond_order": 0.8, "charge": -0.89, "angle_from_the_leaving_atom": 93}, {"atoms": "Si2–C3", "group": "CH₃", "length_ang": 1.886, "bond_order": 0.81, "charge": -0.9, "angle_from_the_leaving_atom": 97}, {"atoms": "Si2–O5", "group": "O(O)", "length_ang": 1.763, "bond_order": 0.59, "charge": -0.55, "hydrogen_bonds_accepted": 1, "angle_from_the_leaving_atom": 62}, {"atoms": "Si2–H13", "group": "H", "length_ang": 1.537, "bond_order": 0.75, "charge": -0.3, "angle_from_the_leaving_atom": 153}], "other_changing_bonds": [{"atoms": "H4–O5", "length_ang": 1.763, "bond_order": 0.2}, {"atoms": "O5–O6", "length_ang": 1.674, "bond_order": 0.75}], "other_imaginary_modes_counted_as_real_per_cm": ["17i"]}, {"point": "the products' complex", "molecules": "SiC₂H₇O⁻ + 4 H₂O", "free_energy_at_25_C_kJ_per_mol": {"ωB97M-V": -412.5, "PBE0-D3(BJ)": -409.8, "r²SCAN-D4": -413.5, "LC-ωPBE-D3(BJ)": -410.8, "CCSD(T)": -424.4, "ωB97M-V in C-PCM": -414.2}, "energy_without_thermal_terms_by_ωB97M-V_kJ_per_mol": -478.7, "centre": "Si2", "centre's_charge": 1.4, "centre's_neighbours": [{"atoms": "Si2–H4", "group": "H(O), which leaves", "length_ang": 4.137, "bond_order": 0, "charge": 0.4}, {"atoms": "Si2–C1", "group": "CH₃", "length_ang": 1.876, "bond_order": 0.81, "charge": -0.92}, {"atoms": "Si2–C3", "group": "CH₃", "length_ang": 1.877, "bond_order": 0.8, "charge": -0.92}, {"atoms": "Si2–O6", "group": "O", "length_ang": 1.625, "bond_order": 0.89, "charge": -1.02, "hydrogen_bonds_accepted": 3}, {"atoms": "Si2–H13", "group": "H", "length_ang": 1.506, "bond_order": 0.85, "charge": -0.25}], "imaginary_modes_counted_as_real_per_cm": ["70i"]}], "barrier": {"at_25_C_kJ_per_mol": {"ωB97M-V": 104.0, "PBE0-D3(BJ)": 91.0, "r²SCAN-D4": 61.3, "LC-ωPBE-D3(BJ)": 127.9, "CCSD(T)": 90.6, "ωB97M-V in C-PCM": 96.9}, "range_over_the_methods_kJ_per_mol": 66.6, "that_range_as_percent_of_ωB97M-V's_barrier": 64, "by_ωB97M-V_it_runs": "from the separate reactants to saddle 1", "its_parts_by_ωB97M-V_kJ_per_mol": {"energy_in_a_vacuum": -11.4, "the_continuum": 54.7, "zero_point_energy": 6.4, "thermal_enthalpy": -3.1, "minus_T_times_entropy": 57.4}, "the_same_rise_by_the_structures'_B3LYP-D4_kJ_per_mol": 106.6}, "rates": [{"celsius": 25, "barrier_by_ωB97M-V_kJ_per_mol": 104.0, "log10_of_the_rate_per_second_with_1_mol_per_L_of_etchant": {"ωB97M-V": -5.4, "PBE0-D3(BJ)": -3.1, "r²SCAN-D4": 2.0, "LC-ωPBE-D3(BJ)": -9.6, "CCSD(T)": -3.1, "ωB97M-V in C-PCM": -4.2}, "log10_of_the_dilute_rate_constant_from_the_separate_reactants_by_ωB97M-V_L_per_mol_s": -5.4}, {"celsius": 80, "barrier_by_ωB97M-V_kJ_per_mol": 114.3, "log10_of_the_rate_per_second_with_1_mol_per_L_of_etchant": {"ωB97M-V": -4.0, "PBE0-D3(BJ)": -2.1, "r²SCAN-D4": 2.3, "LC-ωPBE-D3(BJ)": -7.6, "CCSD(T)": -2.1, "ωB97M-V in C-PCM": -3.0}}], "another_path": {"mechanism": "oxidation in several steps", "points": ["the reactants' complex", {"point": "saddle 2", "what": "Between the two ends of its descents, Si2–O5 forms.", "unstable_mode_per_cm": "91i", "that_mode_mostly_changes": ["Si2–O5"], "free_energy_at_25_C_kJ_per_mol": {"ωB97M-V": 71.0, "PBE0-D3(BJ)": 74.5, "r²SCAN-D4": 68.6, "LC-ωPBE-D3(BJ)": 80.9, "CCSD(T)": 75.9, "ωB97M-V in C-PCM": 69.1}, "energy_without_thermal_terms_by_ωB97M-V_kJ_per_mol": 5.4, "centre": "Si2", "centre's_charge": 1.04, "centre's_neighbours": [{"atoms": "Si2–H4", "group": "H, which leaves", "length_ang": 1.541, "bond_order": 0.81, "charge": -0.28}, {"atoms": "Si2–C1", "group": "CH₃", "length_ang": 1.882, "bond_order": 0.86, "charge": -0.88, "angle_from_the_leaving_atom": 99}, {"atoms": "Si2–C3", "group": "CH₃", "length_ang": 1.883, "bond_order": 0.85, "charge": -0.88, "angle_from_the_leaving_atom": 99}, {"atoms": "Si2–O5", "group": "O(O)", "length_ang": 2.267, "bond_order": 0.2, "charge": -0.59, "hydrogen_bonds_accepted": 1, "angle_from_the_leaving_atom": 166}, {"atoms": "Si2–H13", "group": "H", "length_ang": 1.495, "bond_order": 0.89, "charge": -0.2, "angle_from_the_leaving_atom": 96}]}, {"point": "intermediate 1", "what": "an adduct", "molecules": "SiC₂H₉O₂⁻ + 3 H₂O", "free_energy_at_25_C_kJ_per_mol": {"ωB97M-V": 64.4, "PBE0-D3(BJ)": 67.7, "r²SCAN-D4": 61.6, "LC-ωPBE-D3(BJ)": 75.3, "CCSD(T)": 67.0, "ωB97M-V in C-PCM": 57.3}, "energy_without_thermal_terms_by_ωB97M-V_kJ_per_mol": -1.0, "centre": "Si2", "centre's_charge": 1.08, "centre's_neighbours": [{"atoms": "Si2–H4", "group": "H, which leaves", "length_ang": 1.575, "bond_order": 0.76, "charge": -0.33}, {"atoms": "Si2–C1", "group": "CH₃", "length_ang": 1.892, "bond_order": 0.83, "charge": -0.89, "angle_from_the_leaving_atom": 95}, {"atoms": "Si2–C3", "group": "CH₃", "length_ang": 1.893, "bond_order": 0.83, "charge": -0.88, "angle_from_the_leaving_atom": 95}, {"atoms": "Si2–O5", "group": "O(O)", "length_ang": 1.998, "bond_order": 0.33, "charge": -0.57, "hydrogen_bonds_accepted": 1, "angle_from_the_leaving_atom": 167}, {"atoms": "Si2–H13", "group": "H", "length_ang": 1.51, "bond_order": 0.86, "charge": -0.22, "angle_from_the_leaving_atom": 91}], "imaginary_modes_counted_as_real_per_cm": ["13i"]}, {"point": "saddle 3", "what": "Between the two ends of its descents, H4–O5 forms, Si2–H4 breaks and O5–O6 breaks.", "unstable_mode_per_cm": "609i", "that_mode_mostly_changes": ["H4–O5", "O5–O6"], "free_energy_at_25_C_kJ_per_mol": {"ωB97M-V": 104.0, "PBE0-D3(BJ)": 91.5, "r²SCAN-D4": 62.2, "LC-ωPBE-D3(BJ)": 127.5, "CCSD(T)": 88.2, "ωB97M-V in C-PCM": 98.1}, "energy_without_thermal_terms_by_ωB97M-V_kJ_per_mol": 44.7, "centre": "Si2", "centre's_charge": 1.21, "centre's_neighbours": [{"atoms": "Si2–H4", "group": "H, which leaves", "length_ang": 1.636, "bond_order": 0.51, "charge": -0.25}, {"atoms": "Si2–C1", "group": "CH₃", "length_ang": 1.886, "bond_order": 0.82, "charge": -0.89, "angle_from_the_leaving_atom": 96}, {"atoms": "Si2–C3", "group": "CH₃", "length_ang": 1.889, "bond_order": 0.81, "charge": -0.9, "angle_from_the_leaving_atom": 95}, {"atoms": "Si2–O5", "group": "O(O)", "length_ang": 1.758, "bond_order": 0.59, "charge": -0.55, "hydrogen_bonds_accepted": 1, "angle_from_the_leaving_atom": 63}, {"atoms": "Si2–H13", "group": "H", "length_ang": 1.547, "bond_order": 0.72, "charge": -0.3, "angle_from_the_leaving_atom": 154}], "other_changing_bonds": [{"atoms": "H4–O5", "length_ang": 1.776, "bond_order": 0.19}, {"atoms": "O5–O6", "length_ang": 1.671, "bond_order": 0.75}], "other_imaginary_modes_counted_as_real_per_cm": ["19i"]}, "the products' complex"], "barrier_at_25_C_kJ_per_mol": {"ωB97M-V": 104.0, "PBE0-D3(BJ)": 91.5, "r²SCAN-D4": 68.6, "LC-ωPBE-D3(BJ)": 127.5, "CCSD(T)": 88.2, "ωB97M-V in C-PCM": 98.1}}, "net_reaction": {"about": "That bond's reaction with the neutral reagent, between separate molecules in the continuum with no explicit water, each at 1 mol/L but for water, which is pure. The path's own products may differ from these, as by taking up water. Against eight measured equilibria, ωB97M-V's net reactions are 28 kJ/mol (109%) too favourable for the four in which HF replaces a borate's OH, and 6 (47%) off on average for the rest.", "smiles": "C[SiH2]C + OO >> C[SiH](C)O + O", "free_energy_at_25_C_kJ_per_mol": {"ωB97M-V": -430.9, "PBE0-D3(BJ)": -423.6, "r²SCAN-D4": -426.8, "LC-ωPBE-D3(BJ)": -430.9, "CCSD(T)": -441.8, "ωB97M-V in C-PCM": -427.7}, "energy_without_thermal_terms_by_ωB97M-V_kJ_per_mol": -447.2}, "other_saddles_or_held_points": {"about": "These are the structures' own B3LYP-D4 energies, with no thermal terms, above the reactants' complex. None is on the paths above.", "list": [{"between": ["intermediate 1", "an intermediate with the bond broken and a new group on the centre"], "is_a_saddle": true, "energy_kJ_per_mol": 76.7, "changing_bonds_ang": ["Si–H 2.56"]}]}, "starts_in_the_search": 7819, "series": ["Si–H, with H or CH₃ on the centre, in which what changes is the number of CH₃ groups on the centre", "SiH(CH₃)₂–H with each etchant"], "structures_ang": {"the separate cluster": ["C -1.147 -0.919 -0.594", "Si -0.358 0.607 0.149", "C 1.472 0.369 0.459", "H -1.038 -1.781 0.085", "H -2.223 -0.763 -0.779", "H -0.668 -1.176 -1.553", "H -0.563 1.769 -0.764", "H -1.041 0.948 1.431", "H 1.641 -0.469 1.155", "H 1.925 1.274 0.895", "H 1.999 0.141 -0.483"], "the reactants' complex": ["C 1.268 1.744 0.776", "Si 2.326 0.285 0.280", "C 2.034 -0.240 -1.491", "H 3.767 0.630 0.463", "O -1.625 -0.702 0.155", "O -1.449 -2.002 -0.493", "O -4.211 -0.591 0.641", "O -0.658 -1.035 2.575", "O -1.471 1.073 -1.779", "H 1.474 2.048 1.816", "H 1.468 2.607 0.119", "H 0.199 1.492 0.696", "H 2.054 -0.866 1.193", "H 0.990 -0.561 -1.636", "H 2.693 -1.078 -1.772", "H 2.230 0.599 -2.179", "H -0.497 -2.017 -0.691", "H -4.624 -0.320 -0.191", "H -3.225 -0.639 0.435", "H 0.304 -1.076 2.465", "H -1.013 -0.902 1.640", "H -1.506 0.390 -1.037", "H -0.529 1.162 -1.985"], "saddle 1": ["C 0.871 1.974 -2.365", "Si 0.252 0.819 -0.997", "C -0.162 1.757 0.585", "H 1.765 0.353 -0.574", "O 0.566 -0.909 -0.852", "O -0.722 -1.953 -1.087", "O 1.681 -2.045 1.372", "O -0.472 -1.636 3.119", "O -2.318 -1.401 1.032", "H 1.761 2.546 -2.053", "H 1.146 1.392 -3.262", "H 0.079 2.684 -2.663", "H -1.154 0.556 -1.562", "H 0.707 2.316 0.971", "H -0.989 2.469 0.414", "H -0.486 1.055 1.371", "H -1.176 -1.464 -1.797", "H 2.476 -1.535 1.589", "H 1.315 -1.605 0.563", "H 0.338 -1.777 2.580", "H -1.176 -1.531 2.439", "H -2.564 -0.469 0.927", "H -1.736 -1.597 0.249"], "the products' complex": ["C -1.507 2.070 -0.600", "Si -0.928 0.361 -1.114", "C 0.364 0.527 -2.466", "H -1.052 -3.422 0.554", "O -1.572 -2.695 0.925", "O -0.367 -0.495 0.148", "O -0.148 0.640 2.489", "O 2.074 -1.429 0.065", "O 2.543 -0.154 2.523", "H -0.669 2.660 -0.191", "H -2.289 2.011 0.175", "H -1.922 2.622 -1.461", "H -2.114 -0.337 -1.725", "H 0.701 -0.462 -2.820", "H -0.037 1.080 -3.333", "H 1.248 1.073 -2.094", "H -0.278 0.208 1.581", "H -0.705 0.128 3.094", "H 2.517 -1.007 -0.686", "H -1.111 -1.859 0.602", "H 1.128 -1.064 0.048", "H 2.507 -0.622 1.658", "H 1.618 0.166 2.630"], "saddle 2": ["C 1.072 -1.899 2.268", "Si -0.527 -1.184 1.580", "C -0.577 0.686 1.369", "H -1.412 -1.318 2.835", "O 0.395 -1.312 -0.488", "O 1.688 -0.701 -0.812", "O -1.326 -0.492 -2.185", "O 1.462 2.052 -1.350", "O -1.138 2.181 -2.177", "H 1.947 -1.655 1.648", "H 0.997 -2.998 2.335", "H 1.247 -1.519 3.288", "H -1.386 -2.032 0.697", "H -1.481 0.984 0.812", "H 0.294 1.063 0.814", "H -0.609 1.187 2.351", "H 1.492 0.257 -0.939", "H -0.611 -0.835 -1.519", "H -1.110 -0.900 -3.036", "H 0.524 2.187 -1.640", "H 1.540 2.547 -0.521", "H -1.249 1.191 -2.245", "H -1.231 2.511 -3.083"], "intermediate 1": ["C 1.026 -2.174 2.067", "Si -0.448 -1.073 1.623", "C -0.259 0.781 1.952", "H -1.232 -1.366 2.957", "O 0.164 -0.883 -0.269", "O 1.494 -0.328 -0.523", "O -1.297 -0.618 -2.412", "O 1.018 2.319 -1.194", "O -0.954 1.979 -3.059", "H 1.896 -2.036 1.407", "H 0.722 -3.234 2.009", "H 1.341 -1.986 3.107", "H -1.589 -1.605 0.789", "H -1.213 1.294 1.738", "H 0.520 1.257 1.338", "H -0.024 0.963 3.015", "H 1.305 0.621 -0.726", "H -0.722 -0.742 -1.586", "H -0.962 -1.257 -3.058", "H 0.299 2.265 -1.873", "H 0.614 2.767 -0.436", "H -1.093 1.006 -2.906", "H -0.608 2.049 -3.961"], "saddle 3": ["C 1.244 0.016 -2.408", "Si 0.598 -0.500 -0.713", "C 1.308 -2.145 -0.116", "H 1.635 0.417 0.159", "O -0.107 0.707 0.354", "O -1.774 0.819 0.329", "O 0.477 0.384 3.067", "O -2.360 0.247 2.978", "O -1.688 2.778 -1.600", "H 0.946 -0.713 -3.182", "H 0.816 0.994 -2.691", "H 2.342 0.115 -2.422", "H -0.810 -0.997 -1.118", "H 1.003 -2.972 -0.782", "H 2.409 -2.124 -0.058", "H 0.925 -2.376 0.894", "H 0.347 0.491 2.095", "H -1.942 0.021 -0.214", "H 0.962 -0.450 3.158", "H -1.424 0.215 3.264", "H -2.265 0.446 2.017", "H -0.900 2.540 -2.111", "H -1.740 2.084 -0.897"]}, "run_times": ["search by a learned potential (OrbMol-v2) plus a model of solvation, 4 runs (11 to 23 atoms): 17 to 1,366 s each on 16 vCPUs (AMD EPYC).", "convergence of saddles, with the descents to their ends, by B3LYP-D4 in C-PCM water, in PySCF, 5 runs (23 atoms): 470 to 1,857 s each on 8 vCPUs (AMD EPYC, Intel Xeon).", "relaxation of the lowest candidates by B3LYP-D4 in C-PCM water, in PySCF, 3 runs (23 atoms): 291 to 384 s each on 8 vCPUs (AMD EPYC).", "vibrations by B3LYP-D4 in C-PCM water, in PySCF, 6 runs (23 atoms): 358 to 513 s each on 16 vCPUs (AMD EPYC, Intel Xeon).", "relaxation of the lowest candidates by B3LYP-D4 in C-PCM water, in PySCF, 5 runs (3 to 12 atoms): 16 to 139 s each on 4 vCPUs (AMD EPYC, Intel Xeon).", "vibrations by B3LYP-D4 in C-PCM water, in PySCF, 5 runs (3 to 12 atoms): 7 to 170 s each on 4 vCPUs (AMD EPYC).", "search by a learned potential (OrbMol-v2) plus a model of solvation, 2 runs (3 to 4 atoms): 10 to 60 s each on 4 vCPUs (AMD EPYC).", "def2-TZVPD single points in PySCF, in four functionals in SMD water, and in ωB97M-V also in C-PCM and a vacuum, 11 runs (3 to 23 atoms): 18 to 551 s each on 4 vCPUs (AMD EPYC, Intel Xeon)."]}